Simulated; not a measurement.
{"formula": "Y2C", "space_group": "R-3m", "property": "relaxed structure and ground state", "method": {"name": "PBE", "program": "VASP 6.6.1", "in_general": "The crystal is relaxed with density functional theory in VASP, a plane-wave PAW code, using PBE, a GGA functional, with spin. DFT starts from a learned potential's guess (PET-MAD or PET-OMat) where that lies near the starting structure, and from the starting structure too where the guess goes far. A few collinear magnetic orders are tried wherever a moment survives, and the relaxation keeps the starting symmetry unless such an order lowers it. All this is at 0 K, for perfectly ordered crystals, without zero-point energy, spin–orbit coupling, a Hubbard U or long-range dispersion forces. VASP gives the energies, forces and stresses, and our own optimiser moves the atoms and the cell, with the stress corrected for the finite cutoff."}, "caution": "Some of these results are doubtful; see the notes after them.", "structure": {"cell": {"a": 3.609, "c": 18.385}, "sites": [["Y", "6c", 0, 0, 0.2602], ["C", "3a", 0, 0, 0]], "relaxed_in": "PBE", "starting_structure": "a measured one from the Crystallography Open Database", "before_relaxation": {"space_group": "R-3m", "cell": {"a": 3.625, "c": 17.964}, "sites": [["Y", "6c", 0, 0, 0.2579], ["C", "3a", 0, 0, 0]]}}, "values": {"volume_Å3_per_atom": 23.04, "density_g_per_cm3": 4.56, "formation_energy_eV_per_atom": -0.313, "band_gap_eV": 0.0, "magnetic_order": "ferromagnetic", "net_spin_moment_μB_per_formula_unit": 0.38, "largest_atomic_spin_moment_μB": 0.04}, "measured": ["Measured at an unlisted temperature: a = 3.625 Å and c = 17.964 Å (Maehlen et al., Journal of Alloys and Compounds 351, 151, 2003; COD 1531888). The relaxed volume is 1.4% larger. In the measured cell, the relaxed fractional coordinates put every atom within 0.05 Å of its measured place."], "notes_on_the_results": {"notes": ["Relaxed Y₂C: space group R-3m, 3 atoms in the primitive cell, 23.04 Å³ per atom, 4.56 g/cm³", "Neighbours: Y has 3 C at 2.48 Å and 9 Y (3 at 3.40 and 6 at 3.61 Å). C has 6 Y at 2.48 Å [CY₆ octahedron, angles 87 to 93°].", "The strongest bonds, judged by their lengths, form layers, and the shortest contact between those is Y–Y at 4.02 Å.", "Formation energy: −0.313 eV per atom, from hcp Y (space group P6_3/mmc) and graphite (space group P6_3/mmc).", "Magnetism: ferromagnetic, with a net moment of 0.38 μB per formula unit (μ₀M = 0.064 T). The moments within atomic spheres, whose radii are about 0.4 of each atom's shortest bond and so grow with it, are Y 0.04 μB. DFT often gives a metal weak moments that the real one lacks, so these may not be real.", "This is the lowest state found from two collinear starts. On the structure relaxed from parallel spins, rougher runs with fewer k-points give the states these energies in meV per Y: parallel, 0; no moments, +7.9. With each relaxed and with the full k-points, the best other state lies 7.0 meV per Y higher. Most of the moment lies outside the spheres of the atoms that count as magnetic, so these energies aren't couplings between those atoms' spins, and aren't counted as such.", "Band gap (PBE): none, so it is a metal. The density of states at the Fermi level, averaged over about 0.1 eV, is 0.54 per eV per atom. Its spin polarisation is 12%, in favour of the minority spin."]}, "run_times": {"this_calculation": ["VASP, PBE single point, 3 runs (3 atoms, light settings): from 14 s (432 k-points) to 22 s (432 k-points, spin-polarised) on 16 vCPUs, summing to 52 s.", "The learned potential PET-OMat, finite-difference Hessian to precondition DFT's relaxation, 3 runs (3 atoms): 8 to 13 s each on 4 vCPUs (Intel Xeon), summing to 30 s.", "VASP, PBE relaxation, 3 runs (3 atoms, 3 steps): from 54 s (338 k-points, spin-polarised) to 2.0 min (1,728 k-points, spin-polarised) on 16 vCPUs, summing to 4.2 min.", "VASP, PBE single point with band energies (3 atoms, 1,728 k-points, bands at 180 k-points, spin-polarised): 91 s on 16 vCPUs (AMD EPYC).", "Together these used 1.8 vCPU-hours."]}}